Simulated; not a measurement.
{"step": "MoI* + H* → Mo* + HI*", "face": "Mo(321)", "about": "Part of a network of reactions for the thermal atomic layer deposition of Mo on itself. The slab was cut from the crystal at rev-vdW-DF2's lattice (a = 3.149 Å), and is 8.2 Å thick, with its lowest 45% of atoms held. It has narrow (110) terraces, between close-packed steps. In rev-vdW-DF2's tests of this slab with Cl, CO and an adatom, a finer k-mesh than the energies' moved an energy of adsorption by up to 0.02 eV (0.9%), a wider cell (where the site was the same) by 0.010 eV (0.5%), and more held layers by 0.007 eV (0.4%), where the percentages are of those energies' mean size.", "method": "Plane-wave PAW DFT in our DFT code. rev-vdW-DF2 made the structures and vibrations, from starts that learned potentials proposed, and r²SCAN+rVV10, optB88-vdW and RPBE are single points on those structures. optB88-vdW is close kin to rev-vdW-DF2, so their agreement shows little, and RPBE has no dispersion, so it binds large fragments too weakly. A star marks what is adsorbed. Each fragment is alone in its cell on a clean face, where a film that grows is crowded and rough. Energies are electronic, with no zero-point energy unless they say so. The slab is Mo66, with its lowest 30 atoms held, in a cell of 1.11 nm² by 27.5 Å, with a dipole correction. Its k-mesh is 2×2 shifted for structures and 3×3 for energies, which are extrapolated from a Gaussian smearing of 0.2 eV. Each energy had a search for lower electronic states. rev-vdW-DF2's also tested for a magnet, and the other methods have spin only where it found one. Wavenumbers are with the slab held still, so by the reduced mass the stretch of a bond to one of its atoms is too low, by up to about half where that atom is much the lighter. Reactants and products are each at their lowest found, and apart, from runs that aren't among those timed here. Atoms count as bonded within 1.22 times the sum of their covalent radii plus 0.1 Å, and hollows of different stacking aren't told apart.", "search": "The learned potential PET-MAD began 36 scans and 80 guesses with the bonds half made, and refined the lowest. Another learned potential climbed from 32 copies of the lowest tops. DFT tried 2 of the lowest paths, and a lower one may exist. Moves between sites and conformers are taken to be faster than the step. One calculator jumped between all these structures, which is the likely cause of any warning on its trajectory's energy.", "known_errors": ["Against 15 barriers of small molecules on Ru, Rh, Ir and NiAl, derived from measurements (three are those of functionals that match molecular beams, one of them RPBE), the mean absolute error was 0.41 eV (46% of the mean size) in rev-vdW-DF2, 0.50 (55%) in r²SCAN+rVV10, 0.35 (39%) in optB88-vdW and 0.16 (18%) in RPBE. On average rev-vdW-DF2 put the 7 from the gas 0.56 eV (77%) too low, the 5 splittings on the surface 0.29 eV (31%) too low and the 3 recombinations 0.28 eV (22%) too high. In rev-vdW-DF2, 29 differences between them of over 0.2 eV (0.87 on average) were 58% off, and 86% had the right sign. So rev-vdW-DF2 missed our pass mark (0.2 eV and 25%, with differences under 50% off and 85% right in sign). RPBE met it. Trends between faces are barely tested. No measured case had a halogen, a precursor or a large ligand, or was on Mo or a silicide.", "In all 26 whole reactions that were checked against tabulated enthalpies (of metal halides, carbonyls and RuO₄), all four methods put the way from the gaseous precursor to the film too far uphill, by a mean 1.6 to 1.9 eV a molecule (47% to 57% of the mean size). Their spread doesn't show this error, and how it's shared among the steps is unknown.", "A random 162 steps were searched again on PET-MAD alone, about three times as hard and from another seed. In rev-vdW-DF2 its top was over 0.1 eV lower (about 14% of a typical barrier) in 24, and that much higher in 11. Only 10 of the lower ones were converged saddles that lead to the products, and those were at most 0.5 eV lower.", "As a test of the program alone, VASP made r²SCAN+rVV10 single points on the same structures for 1099 steps of smaller fragments without spin. Its barriers differed from our DFT code's by a mean 0.004 eV (0.6% of their mean size), and by at most 0.03."], "outcome": "On the lowest proposed path DFT found no saddle, and its products relaxed straight back to the reactants. The path may rise further, so the barrier is a lower bound for it. The top is no stationary point: DFT relaxed it with its reacting coordinates held where PET-MAD's path was highest, and with springs on any other bond within the adsorbate that was about to part.", "top_above_the_reactants_eV": {"r²SCAN+rVV10": 2.22, "optB88-vdW": 2.1, "RPBE": 2.09}, "reaction_energy_eV": {"rev-vdW-DF2": 2.55, "r²SCAN+rVV10": 2.85, "optB88-vdW": 2.57, "RPBE": 2.59, "range": "0.30 eV, 11% of their mean size (0.30 eV without RPBE)", "signs": "agree"}, "rates": {"about": "By transition-state theory, at kT/h over the highest in free energy of the top and the two sides, with no tunnelling, diffusion or count of equivalent paths. Where two fragments meet, a constant is per site, and is to be multiplied by both coverages. The adsorbate's atoms vibrate harmonically on a rigid slab, with imaginary modes and those under 50 cm⁻¹ raised to that, which understates the entropy of what is loosely bound.", "°C": [200, 300, 400], "forward": {"rev-vdW-DF2_zero_point_change_to_the_top_eV": -0.06, "rev-vdW-DF2_prefactor_over_the_top_at_300_°C_per_s": "7.4e+12", "log10_rate_constant_per_s": {"rev-vdW-DF2": [-13.5, -8.7, -5.3], "r²SCAN+rVV10": [-16.6, -11.3, -7.5], "optB88-vdW": [-13.6, -8.8, -5.4], "RPBE": [-13.9, -9.0, -5.6], "range": [3.1, 2.6, 2.2], "range_without_RPBE": [3.1, 2.6, 2.2]}}, "backward": "In every method its free energy only falls, so it's at the theory's ceiling of kT/h, about 1e13 per s."}, "in_rev-vdW-DF2": {"apart": {"MoI*": "Mo to 6 Mo; I to 2 Mo", "H*": "H to 2 Mo", "Mo*": "Mo to 6 Mo", "HI*": "I to 2 Mo"}, "along_the_path": {"before": {"eV_against_the_top_on_the_structures_mesh": -1.77, "parting_Mo1–I2_Å": 2.94, "forming_I2–H3_Å": 3.0, "bonded": "Mo to 6 Mo; I to 2 Mo; H to 3 Mo"}, "top": {"eV_against_the_top_on_the_structures_mesh": 0.0, "parting_Mo1–I2_Å": 4.71, "forming_I2–H3_Å": 1.8, "bonded": "Mo to 6 Mo; I to 2 Mo; H to 3 Mo"}}, "at_the_top": {"bonds_to_the_slab_Å": {"Mo1–Mo(s)": [2.38, 2.55, 2.73, 2.8, 3.03, 3.08], "I2–Mo(s)": [2.83, 3.06], "H3–Mo(s)": [2.03, 2.09]}, "own_bonds_Å": {"I2–H3": 1.8}, "bader_charge_e": -0.63, "bader_charges_e": {"Mo1": -0.1, "I2": -0.23, "H3": -0.29}, "work_function_eV": {"clean": 4.45, "with_it": 4.36}, "d_band_centre_of_the_bonded_atoms_when_clean_eV": -0.19, "largest_move_of_a_slab_atom_Å": 0.19, "wavenumbers_cm-1": "276i 66i 83 93 109 124 214 585 1286", "structure_Å": "Mo1 0.00 0.00 0.68; I2 -0.13 -4.31 2.58; H3 -0.77 -4.49 0.91; Mo(s) -0.84 -0.06 -1.54; Mo(s) 1.17 -1.97 -1.38; Mo(s) 0.13 2.35 -0.69; Mo(s) 2.10 0.45 -0.69; Mo(s) -2.83 -0.87 0.03; Mo(s) -0.82 -2.62 0.13; Mo(s) 1.12 -4.69 0.06; Mo(s) -1.87 -5.10 -0.76"}}, "notes": ["In rev-vdW-DF2, r²SCAN+rVV10, optB88-vdW, RPBE the top lies below the reactants or the products, so the barrier is only the rise to the higher of those."], "run_times": ["a search for a fragment's poses with the learned potential PET-MAD (68 atoms): 100 s on 16 vCPUs (AMD EPYC).", "a search for a step's saddles with the learned potential PET-MAD (69 atoms): 695 s on 16 vCPUs (AMD EPYC).", "rev-vdW-DF2 search for a saddle and its ends in our DFT code, with the learned potential PET-MAD choosing the steps (69 atoms): 990 s on 16 vCPUs (AMD EPYC).", "rev-vdW-DF2 relaxation of a slab in our DFT code (66 atoms): 29 s on 16 vCPUs (AMD EPYC).", "rev-vdW-DF2 single point on a slab in our DFT code, with a search for lower electronic states, 3 runs (66 to 69 atoms): 27 to 326 s each on 16 vCPUs (AMD EPYC).", "r²SCAN+rVV10 single point on a slab in our DFT code, with a search for lower electronic states, 2 runs (66 to 69 atoms): 185 to 658 s each on 16 vCPUs (AMD EPYC, Intel Xeon).", "optB88-vdW single point on a slab in our DFT code, with a search for lower electronic states, 2 runs (66 to 69 atoms): 40 to 52 s each on 16 vCPUs (AMD EPYC).", "RPBE single point on a slab in our DFT code, with a search for lower electronic states, 2 runs (66 to 69 atoms): 35 to 51 s each on 16 vCPUs (AMD EPYC).", "searches for saddles and their ends with a learned potential, and not DFT (69 atoms): 6 s on one shared H100.", "rev-vdW-DF2 force constants of an adsorbate by finite differences in our DFT code (69 atoms): 272 s on 16 vCPUs (AMD EPYC)."]}